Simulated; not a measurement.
{"formula": "DyPd2Si2", "space_group": "I4/mmm", "property": "surface energy and work function", "of": {"face": "(0 0 1)", "terminations": ["half a plane of Si, with Dy at 1.16 Å beneath it as cut", "half a plane of Si, with 2 Pd at 1.32 Å beneath it as cut"]}, "method": {"name": "r²SCAN on a slab", "program": "our DFT code", "known_error": "In our r²SCAN tests, work functions were 0.2 eV too low on average and up to 0.7 (37 faces of 16 crystals), and five elements' mean surface energies within 21% of measurement; compounds' are untested."}, "notes": ["The surface stress is rough: in our test on one face of a metal, it went from 0.8 to 1.9 N/m with the mesh and the thickness.", "The cut leaves half of one plane on each side, and a face that ends in a whole plane can have very different values.", "The cut breaks 23.5 Dy–Pd (3.22 Å), 11.7 Dy–Si (3.14 Å), 11.7 Pd–Si (2.45 Å) and 2.9 Si–Si (2.32 Å) bonds per nm², for the two new faces together.", "The slab's two sides differ, so its energy and stress are their means, and any pair of numbers is in the order of the terminations.", "The slab is bare and stoichiometric. A learned potential (PET-OMat) chose its cut and starting positions, from which r²SCAN relaxed it, with its middle held. A reconstruction may have been missed, and no other thickness was tried.", "The remaining notes are on the crystal's structure and ground state.", "Dy is calculated as trivalent, with its 4f electrons held in the core, so their moment and levels are left out. Its PAW file is pslibrary's, regenerated with an added f projector that was set by agreement with VASP."], "caution": "The crystal's structure or ground state is in some doubt; see the notes after the results.", "structure": {"cell": {"a": 4.129, "c": 9.902}, "sites": [["Dy", "2a", 0, 0, 0], ["Pd", "4d", 0, 0.5, 0.25], ["Si", "4e", 0, 0, 0.3831]], "relaxed_in": "r²SCAN", "starting_structure": "a calculated one from the Materials Project", "slab": {"atoms": 30, "thickness_A": 14.9, "surface_cell": {"a": 5.84, "b": 5.84, "gamma": 90.0}}}, "values": {"mean_surface_energy_J_per_m2": 1.65, "work_function_eV": [4.31, 4.74], "mean_tensile_surface_stress_averaged_over_directions_N_per_m": 1.3, "outer_atoms_move_out_from_slab_middle_A": [{"Si": -0.13}, {"Si": -0.31}]}, "ground_state": {"method": "r²SCAN", "program": "our DFT code", "energy_above_hull_meV_per_atom": 0, "magnetic_order_without_4f_moments": "none"}, "notes_on_the_results": {"notes": ["Another cut of this face gives 1.8 J/m², as the mean of its two sides.", "Another cut of this face gives 1.87 J/m².", "The remaining notes are on the crystal's structure and ground state.", "Learned potentials relaxed some other structures of this formula and put them higher, and DFT didn't calculate them, so one may still be lower."]}, "run_times": {"this_property": ["The learned potential PET-OMat, first guess at the structure, which DFT may not use (5 atoms): 12 s on 4 vCPUs (AMD EPYC).", "The learned potential PET-OMat, screening and relaxations of candidate slabs, 4 runs (at most 112 atoms): from 30 s (1 face) to 2.5 min (12 faces) on 16 vCPUs (AMD EPYC), summing to 4.5 min.", "Our DFT code, r²SCAN relaxation in a fixed cell, 6 runs (cell with vacuum): from 11 s (15 atoms, 81 k-points, 4 steps) to 90 s (30 atoms, 45 k-points, 5 steps) on 16 vCPUs, summing to 5.3 min.", "Our DFT code, r²SCAN single point, 8 runs: from 22 s (10 atoms, 1,372 k-points) to 74 s (40 atoms, 84 k-points, cell with vacuum) on 16 vCPUs (AMD EPYC), summing to 6.4 min.", "Our DFT code, r²SCAN single point, 4 runs: from 18 s (5 atoms, 14×14×14 k-mesh) to 67 s (5 atoms, 2,548 k-points) on 4 vCPUs (AMD EPYC), summing to 3.1 min.", "Together these used 4.6 vCPU-hours.", "These runs were for 6 cuts of its faces together."]}}